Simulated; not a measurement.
{"formula": "Sc2CoCuIn4", "space_group": "Amm2", "property": "magnetic ground state among collinear orders", "method": {"name": "r²SCAN", "program": "dft", "known_error": "On metals of V to Ni other than oxides and halides in our tests, it told rightly whether a magnet has a net moment or is an antiferromagnet in 82 of 96, made strong magnets' net moments 14% too large on average, and gave moments to 13 of 22 that have no magnetic order. Its competing phases and elements may have used any of our builds. Put on one zero, their energies agreed within 0.13 meV per atom in nine of ten, but about one magnetic run in fifty ended in another state."}, "notes": ["The moments are spins alone, and a site's is that within a sphere whose radius is about 0.4 of its atom's shortest bond.", "A label such as Sc1 counts that element's sites, in the structure's order.", "r²SCAN puts the magnetic metals Cr, Fe and Co too low in energy beside many of their compounds, so one that has been made can seem unstable, most of all where that element is among its competing phases.", "Plain r²SCAN's moments in the antiferromagnetic metals that we tested were about right where the measured ones are large, but 1 to 2 μB too high where those are about 2 μB or less. Plain r²SCAN also gives moments, small or large, to many metals that have no magnetic order."], "caution": "Some of these results are doubtful; see the notes after them.", "values": {"magnetic_order": "antiferromagnetic", "kind_of_order_is_decided_in_this_method": true, "net_moment_μB_per_formula_unit": 0.0, "site_moments_μB": {"Sc1": [0.06, -0.06], "Co": [0.81, -0.81]}, "list_of_orders": [{"order": "the ground state's order (spins opposed in all of the Co–Co pairs at 4.23 Å, half at 5.49 Å and none at 7.18 Å)", "energy_meV_per_magnetic_atom": -4.7}, {"order": "spins opposed in all of the Co–Co pairs at 4.23 Å, half at 5.49 Å and half at 7.18 Å", "energy_meV_per_magnetic_atom": -4.3}, {"order": "spins opposed in all of the Co–Co pairs at 4.23 Å, half at 5.49 Å and all at 7.18 Å (0.6 μB on Co)", "energy_meV_per_magnetic_atom": -3.2}, {"order": "spins opposed in none of the Co–Co pairs at 4.23 Å, all at 5.49 Å and none at 7.18 Å (0.6 μB on Co)", "energy_meV_per_magnetic_atom": -2.8}, {"order": "no moments", "energy_meV_per_magnetic_atom": 0}]}, "structure": {"cell": {"a": 7.207, "b": 4.215, "c": 10.156}, "sites": [["Sc", "2a", 0, 0, 0], ["Sc", "2b", 0.5, 0, 0.1378], ["Co", "2a", 0, 0, 0.2747], ["Cu", "2b", 0.5, 0, 0.8556], ["In", "4c", 0.2007, 0, 0.7058], ["In", "4c", 0.2945, 0, 0.4263]], "relaxed_in": "r²SCAN", "starting_structure": "a calculated one from the Open Quantum Materials Database"}, "ground_state": {"method": "r²SCAN", "program": "dft", "energy_above_hull_meV_per_atom": 72}, "notes_on_the_results": {"notes": ["By their coarse meshes of k-points, the list's energies can be several meV off.", "Spins are opposed in all of the Co–Co pairs at 4.22 Å and in half at 5.50 Å. The spins form alternating (011) layers, 3.9 Å apart. Only some starts reach its moments, and DFT often gives such a metal moments that the real one lacks, so this one's may not be real.", "This is the lowest state found from ten collinear starts. The list's distances and energies, per Co, are from rougher runs with fewer k-points, on the structure relaxed from parallel spins. With the two compared states relaxed and with the full k-points, this state lies 7.1 meV per Co below the state without moments."]}}